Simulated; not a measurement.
{"conductor": "Au (fcc)", "boundary": "Σ9 (114)[1-10] symmetric tilt boundary", "disorientation_deg": 38.9, "series": ["The resistance of grain boundaries in Au (fcc): symmetric tilt about [1-10]", "The resistance of grain boundaries in Au (fcc): the misorientation of the (114) twin, on other planes through [1-10]", "The resistance of the Σ9 (114)[1-10] symmetric tilt boundary in cubic conductors"], "method": "Landauer transmission at zero bias between two semi-infinite perfect crystals, from plane-wave PAW DFT in our DFT code, in r²SCAN, PBEsol, LAK (the meta-GGA of Lebeda, Aschebrock and Kümmel) and PBEsol+SOC (with spin–orbit coupling), all on one structure. The junction's potential comes from a slab of 112 atoms, with about 15 Å or more of each crystal, k-points that span 38 Å or more, a Gaussian smearing of 0.1 eV and no search for lower electronic states. Each crystal's potential comes from a bulk run of its own. The plane waves fade out smoothly around 420 eV in r²SCAN, 330 eV in PBEsol, 570 eV in LAK and 330 eV in PBEsol+SOC. The conductance per area, G, is averaged over the electrons' energies at 300 K, with the atoms at rest, and is summed over 868 inequivalent k-points in r²SCAN, which the program refined. With G₁ and G₂ the perfect crystals' ballistic conductances, the specific resistance is 1/G − (1/G₁ + 1/G₂)/2, a formula that takes the arriving electrons' directions to be randomised. 1 fΩ m² is 10⁻¹⁵ Ω m². In r²SCAN, PBEsol, LAK and PBEsol+SOC we left out the program's second self-consistent run, at 300 K and on refined k-points.", "structure_found_by": "The clean boundary is flat, ordered and at 0 K. 22,311 trials on interatomic potentials, ranked by the learned potential PET-MAD, proposed its forms. r²SCAN relaxed the best in a periodic bicrystal, whose boundaries are about 12 Å apart, and this is the lowest that ended soundly, or the simplest that ties with it. It was then set between two perfect crystals at r²SCAN's lattice, which were held at the offset of that bicrystal's grains, and r²SCAN relaxed the 24 Å between them again, in a slab with about 7 Å or more of each.", "tests": "On 15 ordered grain boundaries in 11 conductors, 25 Å of each crystal in the slab changed the resistance by at most 0.5%. Relaxing a region about 10 Å thicker around each of those boundaries changed its resistance by at most 2%. As a second code, SIESTA with TBtrans repeated 200 of our smaller ordered boundaries in PBEsol, on the same structures and by the same formula. Of those, 95 had a guest, and 183 were drawn at random. It gave no result on 2 more. Our DFT code's whole resistance differed from SIESTA's by a median 1.3%, and by at most 20%.", "lab_check": "This method missed its lab check. As a share of what measured polycrystals show for each boundary crossed, which is itself uncertain by up to twofold, the median resistance of clean coincidence boundaries was about 90% in Al, 20% in Cu and 20% in Ni. Against less certain measurements it was about 50% in Au and 80% in Mo. Aluminium's coherent twin resisted 9 times as much as in its one measurement, in each of two programs. Earlier studies by this method missed too, as real boundaries in bulk metals resisted more than the calculated ones.", "doubts": ["Some of these results are doubtful; see the notes after them."], "results": {"r²SCAN": {"specific_resistance_fOhm_m2": 0.14, "conductance_per_fOhm_m2": 0.783, "perfect_crystal's_ballistic_conductance_per_fOhm_m2": 0.879, "percent_of_channels_reflected": 10.9, "program's_estimate_of_the_k_sum's_error_in_the_conductance_percent": 0.3}, "PBEsol": {"specific_resistance_fOhm_m2": 0.151, "conductance_per_fOhm_m2": 0.7754, "perfect_crystal's_ballistic_conductance_per_fOhm_m2": 0.878, "percent_of_channels_reflected": 11.7, "program's_estimate_of_the_k_sum's_error_in_the_conductance_percent": 0.3}, "LAK": {"specific_resistance_fOhm_m2": 0.127, "conductance_per_fOhm_m2": 0.7911, "perfect_crystal's_ballistic_conductance_per_fOhm_m2": 0.879, "percent_of_channels_reflected": 10.0, "program's_estimate_of_the_k_sum's_error_in_the_conductance_percent": 0.3}, "PBEsol+SOC": {"specific_resistance_fOhm_m2": 0.172, "conductance_per_fOhm_m2": 0.7632, "perfect_crystal's_ballistic_conductance_per_fOhm_m2": 0.878, "percent_of_channels_reflected": 13.1, "program's_estimate_of_the_k_sum's_error_in_the_conductance_percent": 0.4}}, "range_across_methods_as_percent_of_their_mean": 30.3, "resistivity_that_one_such_boundary_across_a_line_every_10_nm_would_add_uOhm_cm": {"r²SCAN": 1.4, "PBEsol": 1.51, "LAK": 1.27, "PBEsol+SOC": 1.72}, "copper_calculated_likewise": {"boundary": "Σ9 (114)[1-10] symmetric tilt boundary", "specific_resistance_fOhm_m2": {"r²SCAN": 0.118, "PBEsol": 0.118, "LAK": 0.122}, "this_boundary's_over_that": {"r²SCAN": 1.2, "PBEsol": 1.3, "LAK": 1.0}}, "the_boundary": {"about": "In r²SCAN, for the clean boundary in the periodic bicrystal. A bond joins atoms within 3.52 Å. An atom is disturbed if its neighbours lie, as a root mean square, over a tenth of the shortest bond from their places in either grain. The grains are distorted even in their middles, so the bicrystal's two boundaries interact. ", "lattice_constants_A": [4.124, 4.124, 4.124], "energy_J_m2": 0.273, "excess_volume_A3_per_A2": 0.15, "repeat's_area_A2": 36.1, "the_boundary's_plane_is": "a glide plane", "disturbed_atoms_per_nm2": 44.3, "net_bonds_missing_per_nm2": 5.5, "shortest_distances_A": {"bicrystal": {"Au–Au": 2.76}, "bulk": {"Au–Au": 2.92}}}, "its_electrons": {"method": "r²SCAN", "percent_reflected_at_0.15_eV_below_the_Fermi_level_at_it_and_0.15_eV_above": [10, 11, 12], "least_and_most_Bader_charge_e": {"between_the_crystals": {"Au": [-0.01, 0.02]}, "in_the_lower_crystal": {"Au": 0.0}}}, "structure": {"repeat_in_the_plane_A": [[2.9164, 0.0, 0.0], [0.0, 12.3734, 0.0]], "lower_crystal": {"fills_the_heights_below_A": 0.075, "vectors_A": [[-2.9164, 0.0, 0.0], [0.0, -12.3734, 0.0], [1.4582, -4.8119, 0.4861]], "atoms_A": [["Au", 0.729, 3.093, 6.151]]}, "atoms_between_A": [["Au", 0.729, 11.341, 0.311], ["Au", 2.187, 6.52, 0.805], ["Au", 0.729, 1.732, 1.287], ["Au", 2.187, 9.262, 1.756], ["Au", 0.729, 4.484, 2.278], ["Au", 2.187, 12.029, 2.712], ["Au", 0.729, 7.216, 3.251], ["Au", 2.187, 2.446, 3.718], ["Au", 0.729, 9.936, 4.156], ["Au", 2.187, 5.212, 4.735], ["Au", 0.729, 0.356, 5.093], ["Au", 2.187, 7.897, 5.729], ["Au", 0.729, 3.189, 6.137], ["Au", 2.187, 10.613, 6.523], ["Au", 2.187, 1.081, 7.451], ["Au", 0.729, 5.926, 7.272], ["Au", 0.729, 8.563, 8.218], ["Au", 2.187, 3.871, 8.571], ["Au", 0.729, 11.394, 8.847], ["Au", 0.729, 1.676, 9.841], ["Au", 2.187, 6.623, 9.94], ["Au", 2.187, 9.613, 10.512], ["Au", 0.729, 4.252, 11.007], ["Au", 0.729, 11.868, 11.66], ["Au", 2.187, 1.833, 12.327], ["Au", 0.729, 8.02, 12.275], ["Au", 2.187, 5.681, 12.942], ["Au", 2.187, 10.439, 13.596], ["Au", 0.729, 3.426, 14.091], ["Au", 0.729, 0.436, 14.662], ["Au", 2.187, 7.862, 14.762], ["Au", 2.187, 5.207, 15.755], ["Au", 0.729, 10.058, 16.031], ["Au", 2.187, 2.376, 16.385], ["Au", 2.187, 12.113, 17.331], ["Au", 0.729, 7.268, 17.152], ["Au", 0.729, 4.426, 18.079], ["Au", 2.187, 9.375, 18.465], ["Au", 0.729, 1.711, 18.873], ["Au", 2.187, 6.543, 19.51], ["Au", 0.729, 11.399, 19.867], ["Au", 2.187, 3.749, 20.446], ["Au", 0.729, 8.632, 20.884], ["Au", 2.187, 1.029, 21.351], ["Au", 0.729, 5.843, 21.891], ["Au", 2.187, 10.671, 22.324], ["Au", 0.729, 3.075, 22.847], ["Au", 2.187, 7.918, 23.316], ["Au", 0.729, 0.334, 23.798], ["Au", 2.187, 5.155, 24.292]], "upper_crystal": {"fills_the_heights_above_A": 24.528, "vectors_A": [[2.9164, 0.0, 0.0], [0.0, 12.3734, 0.0], [-1.4582, 4.8119, 0.4861]], "atoms_A": [["Au", 2.187, 9.28, 18.452]]}}, "notes_on_the_results": {"doubts": ["Few or none of the search's random starts led straight to this form, so a lower one may well exist.", "The bicrystal in which it was searched was distorted even in its grains' middles, so thicker grains may have another form."]}, "run_times": ["r²SCAN relaxation between two leads, in our DFT code (78 atoms): 14 s on one H200.", "r²SCAN transmission in our DFT code (112 atoms): 827 s on 32 vCPUs (AMD EPYC).", "PBEsol transmission in our DFT code (112 atoms): 675 s on 32 vCPUs (AMD EPYC).", "LAK transmission in our DFT code (112 atoms): 2,257 s on 32 vCPUs (AMD EPYC 9755).", "PBEsol+SOC transmission in our DFT code (112 atoms): 225 s on one H100."]}